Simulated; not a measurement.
{"formula": "ZnCoAl4O8", "space_group": "F-43m", "property": "altermagnetism and spin splitting", "method": {"name": "r²SCAN+U (U = 2.3 eV on Co)", "program": "dft", "known_error": "Its classing of a given order agreed with a second analysis for all 137 antiferromagnets in our tests, so it is as sure as the calculated order and structure."}, "notes": ["These values belong to the calculated collinear order, which may well not be the real one, and another order would have others.", "The remaining notes are on the crystal's structure and ground state.", "In our tests on oxides, the gap in r²SCAN with a U missed measured ones by 0.5 eV on average, and was about as often too wide as too narrow.", "r²SCAN+U can choose the wrong magnetic order, or give one to a crystal that really has none."], "structure": {"cell": {"a": 8.093}, "sites": [["Zn", "4a", 0, 0, 0], ["Co", "4c", 0.25, 0.25, 0.25], ["Al", "16e", 0.6249, 0.6249, 0.6249], ["O", "16e", 0.3896, 0.3896, 0.3896], ["O", "16e", 0.8608, 0.8608, 0.8608]], "relaxed_in": "r²SCAN+U (U = 2.3 eV on Co)", "starting_structure": "a calculated one, made by putting other elements into a structure from the Materials Project or the Crystallography Open Database and relaxing it with the learned potential PET-OMat"}, "values": {"is_altermagnet": false, "largest_spin_moment_within_a_sphere_μB": 2.49}, "ground_state": {"method": "r²SCAN+U", "program": "dft", "energy_above_hull_meV_per_atom": 1, "magnetic_order": "antiferromagnetic"}, "notes_on_the_results": {"notes": ["In the calculated order, spins are opposed in 2/3 of the Co–Co pairs at 5.72 Å and in none at 8.09 Å. The real crystal's pattern can be another.", "It isn't an altermagnet, since a translation takes one spin's atoms to the other's, which makes the two spins' bands the same at every k-point. None of the orders that were searched is one."]}}